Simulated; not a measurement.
{"formula": "K2BiMoO4(PO4)", "space_group": "Ibca", "property": "dielectric response", "method": {"name": "r²SCAN perturbation theory, at 0 K", "program": "dft", "known_error": "In our tests of r²SCAN on salts of Pb or Bi, without spin–orbit coupling, the static permittivity was typically 17% from the measured one and up to 68% (12 crystals), and no electronic permittivity under 10 was compared with a measurement."}, "notes": ["The indices and the reflectance, at normal incidence, hold well below the gap and above the vibrations, and the polarisability is by Clausius and Mossotti's relation. A single permittivity is a mean over directions, and the single index and the reflectance follow from the mean electronic permittivity. The principal indices are listed lowest first, and the birefringence is their spread.", "Tensors have x along a and y in the plane of a and b, and a Born tensor is that of the atom at its site's listed position, with a row for each direction of the field. An element's sites are numbered in the structure's order.", "The listed frequencies are harmonic, at Γ and transverse, with each degenerate set given once. Stability away from Γ wasn't calculated.", "The remaining notes are on the crystal's structure and ground state.", "With spin–orbit coupling a gap in r²SCAN is usually too narrow, so it needn't be nearer the real one than the gap without."], "caution": "The crystal's structure or ground state is in some doubt; see the notes after the results.", "structure": {"cell": {"a": 7.055, "b": 12.471, "c": 19.731}, "sites": [["K", "16f", 0.0329, 0.08, 0.1553], ["Bi", "8d", 0.25, 0.3292, 0], ["Mo", "8e", 0, 0.25, 0.3317], ["P", "8d", 0.25, 0.0724, 0], ["O", "16f", 0.0582, 0.1384, 0.7818], ["O", "16f", 0.0811, 0.15, 0.0114], ["O", "16f", 0.2032, 0.2188, 0.3825], ["O", "16f", 0.2227, 0.0005, 0.5619]], "relaxed_in": "r²SCAN", "starting_structure": "a calculated one from the Materials Project"}, "values": {"static_permittivity": 14.5, "electronic_permittivity": 3.05, "ionic_permittivity": 11.5, "refractive_index": 1.75, "principal_refractive_indices": [1.724, 1.756, 1.762], "birefringence": 0.038, "reflectance_below_the_gap": 0.074, "electronic_polarisability_Å3_per_formula_unit": 21.0, "static_permittivity_tensor": [[16.6, 0, 0], [0, 18.7, 0], [0, 0, 8.19]], "electronic_permittivity_tensor": [[3.08, 0, 0], [0, 3.1, 0], [0, 0, 2.97]], "born_charges_e": [{"site": "K", "mean": 1.28, "tensor": [[1.21, 0.01, 0.04], [0.01, 1.21, 0.15], [-0.08, 0.2, 1.41]]}, {"site": "Bi", "mean": 4.89, "tensor": [[5.25, 0, 1.13], [0, 5.42, 0], [0.26, 0, 4.01]]}, {"site": "Mo", "mean": 3.73, "tensor": [[3.96, -0.1, 0], [-0.18, 3.2, 0], [0, 0, 4.03]]}, {"site": "P", "mean": 3.42, "tensor": [[3.48, 0, -0.23], [0, 4.85, 0], [-0.03, 0, 1.93]]}, {"site": "O1", "mean": -1.46, "tensor": [[-0.81, 0.3, 0.21], [0.31, -1.84, -0.79], [0.31, -1.28, -1.74]]}, {"site": "O2", "mean": -2.24, "tensor": [[-3.43, 0.53, 0.06], [0.6, -2.52, 0], [0.04, 0.02, -0.75]]}, {"site": "O3", "mean": -1.85, "tensor": [[-2.2, 0.56, -1.54], [0.52, -0.86, 0.65], [-1.26, 0.56, -2.48]]}, {"site": "O4", "mean": -1.76, "tensor": [[-1.12, 0.17, 0.06], [0.09, -2.73, -0.28], [0.08, 0.09, -1.43]]}], "infrared_active_frequencies_cm-1": [36, 45, 49, 52, 55, 62, 66, 69, 73, 80, 93, 95, 104, 106, 113, 118, 121, 133, 140, 142, 149, 153, 162, 163, 171, 171, 183, 197, 215, 237, 279, 311, 315, 318, 322, 333, 336, 352, 378, 498, 516, 520, 545, 549, 581, 743, 795, 800, 866, 904, 913, 928, 939, 947, 1046, 1060, 1060], "permittivity_that_each_adds": [0.58, 0.53, 0.37, 0.01, 0.0, 1.37, 0.03, 0.13, 0.14, 0.06, 0.02, 0.48, 0.04, 0.47, 0.2, 0.03, 0.11, 2.54, 0.0, 0.07, 0.06, 1.17, 1.16, 0.12, 0.04, 0.51, 0.02, 0.16, 0.07, 0.01, 0.0, 0.02, 0.07, 0.0, 0.01, 0.0, 0.01, 0.01, 0.0, 0.0, 0.03, 0.0, 0.0, 0.02, 0.09, 0.14, 0.17, 0.02, 0.06, 0.0, 0.01, 0.13, 0.0, 0.0, 0.09, 0.02, 0.0], "other_optical_frequencies_cm-1": [36, 37, 48, 48, 54, 61, 62, 64, 65, 65, 74, 76, 77, 77, 82, 84, 85, 92, 96, 97, 101, 103, 104, 107, 118, 120, 130, 130, 135, 136, 140, 141, 141, 148, 150, 154, 158, 161, 169, 174, 175, 176, 179, 190, 198, 208, 214, 242, 261, 262, 307, 309, 311, 320, 321, 327, 327, 335, 335, 338, 341, 345, 353, 362, 372, 383, 443, 450, 472, 530, 532, 564, 569, 585, 610, 616, 744, 805, 809, 830, 852, 854, 866, 912, 915, 915, 936, 946, 950, 953, 955, 1037, 1037, 1043, 1052, 1120], "highest_polar_longitudinal_frequency_cm-1": 1105}, "ground_state": {"method": "r²SCAN", "program": "dft", "energy_above_hull_meV_per_atom": 0, "magnetic_order": "none"}, "notes_on_the_results": {"notes": ["Of the 11.5 that the ions add to the mean permittivity, 2.54 comes from the vibration at 133 cm⁻¹ (kinetic energy 51% O, 21% Bi and 20% P), 1.37 from that at 62 cm⁻¹ (49% K, 27% O and 24% Mo) and 1.17 from that at 153 cm⁻¹ (75% O). The lowest vibration that adds 0.1 or more is at 36 cm⁻¹ (57% O and 23% Mo), and adds 0.58. The polar vibrations' mean frequency, weighted by what each adds and taken over inverse squares, is 82 cm⁻¹.", "The lowest optical vibration's kinetic energy is 57% O and 23% Mo, and the highest one's 56% O and 43% P.", "The structure's symmetry forbids piezoelectricity.", "The remaining notes are on the crystal's structure and ground state.", "The ground state's band edges weren't searched for again with spin–orbit coupling, so its gap with that may be too wide.", "Without spin–orbit coupling, a wide gap in r²SCAN of an oxide of Bi is typically within about 10% of the measured edge of absorption."]}, "run_times": {"this_property": ["r²SCAN DFPT Γ-point phonons, permittivity and Born charges with their ground state (52 atoms, 16 k-points, further k-points of its own for the field's response): 4.2 min on 16 vCPUs (Intel Xeon)."]}}